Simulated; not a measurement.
{"formula": "Sr2PdO3", "space_group": "Immm", "property": "refractive index and optical absorption", "method": {"name": "r²SCAN by independent particles, moved to HSE06's gap, without excitons, local fields, phonons or spin–orbit coupling", "program": "dft", "known_error": "In our tests on 54 crystals with direct gaps over 1.2 eV, it missed the refractive index measured below the gap by 3% on average, while Abbe numbers were about a quarter too high, and absorption near the edge was often only half the measured."}, "notes": ["The onsets share the error of HSE06's gap. We have no test on such crystals, and in our tests on nine compounds of Pd, Pt or Ir without moments, none an oxide, fluoride or chloride, HSE06 missed the measured gap by 0.3 eV on average, either way.", "Coordinates of k are in the reciprocal axes of the conventional cell."], "caution": "Some of these results are doubtful; see the notes after them.", "values": {"refractive_index_at_long_wavelengths": 2.14, "electronic_permittivity": 4.57, "refractive_index_at_589_nm": 2.23, "refractive_index_at_589_nm_by_polarisation": {"along a": 2.08, "along b": 2.3, "along c": 2.31}, "birefringence_at_long_wavelengths": 0.199, "birefringence_at_589_nm": 0.232, "abbe_number": null, "onset_of_direct_absorption_at_1_per_μm_eV": 3.47, "onset_above_band_gap_eV": 1.43, "onset_of_direct_absorption_at_10_per_μm_eV": 3.56, "direct_absorption_at_589_nm_per_μm": 0, "efficiency_of_an_ideal_solar_cell_0.5_μm_thick_by_direct_absorption_percent": 2.1}, "structure": {"cell": {"a": 3.534, "b": 4, "c": 12.796}, "sites": [["Sr", "4i", 0, 0, 0.353], ["Pd", "2a", 0, 0, 0], ["O", "2d", 0.5, 0, 0.5], ["O", "4i", 0, 0, 0.1602]], "relaxed_in": "r²SCAN", "starting_structure": "a measured one from the Crystallography Open Database"}, "ground_state": {"method": "r²SCAN", "program": "dft", "energy_above_hull_meV_per_atom": 0, "magnetic_order": "none"}, "notes_on_the_results": {"notes": ["Every transition is moved up by 1.36 eV, which makes the least direct gap 2.29 eV, as in HSE06. The band gap in HSE06 is 2.04 eV, and without phonons nothing is absorbed between the two.", "The transition across r²SCAN's least direct gap, at the zone-boundary point k = (0, 0, 1), is forbidden or nearly so: its Kane energy 2|p|²/m is under 0.01 eV. No transition at that point up to 3.0 eV higher has a mean Kane energy of 1 eV.", "Direct absorption that is under 1 per μm, but can still matter in a thick piece, begins at the least direct gap of 2.29 eV.", "Some polarisation reaches 1 per μm at 3.24 eV, and at 3.54 eV all of them do, a spread of 0.30 eV. By axis, it is first reached at 3.54 eV along a, 3.47 eV along b and 3.24 eV along c.", "Up to 9 eV, the mean ε₂, smoothed, has peaks of 3.6 at 4.6 eV, 4.8 at 5.9 eV and 6.1 at 7.1 eV.", "The mean index rises by 0.0826 from 656 to 486 nm, for an Abbe number of 14.9, which doesn't count, since the crystal absorbs at or near those wavelengths.", "Sunlight (AM1.5G) offers 13.7 mA/cm² above the band gap of 2.04 eV, of which a film 500 nm thick on a mirror, with no reflection at its front, absorbs 1.4. With only the radiative loss of a perfect absorber with that gap, a film's efficiency would be 2.1%. That is as uncertain as the absorption near the edge.", "The shift exceeds the gap that it corrects, so the strength of the absorption near the edge is uncertain.", "The remaining notes are on the crystal's structure and ground state.", "In our tests on compounds of Rh, Ir, Pd, Pt or Au with oxygen or a halogen, so narrow a gap in r²SCAN was typically 45 to 65% narrower than HSE06's, which may itself be too wide."]}, "run_times": {"this_property": ["HSE06 single point with band energies (6 atoms, 243 k-points, bands at 3 k-points): 32 s on 16 vCPUs (Intel Xeon).", "r²SCAN single point with independent-particle optics, 2 runs (6 atoms, 392 k-points): 10 s (1 k-point for the optics, 24 empty bands) and 3.0 min (35 empty bands) on 4 vCPUs (Intel Xeon).", "Together these used 21 vCPU-minutes."]}}